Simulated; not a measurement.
{"formula": "Ti3C2S", "space_group": "P6_3/mmc", "property": "Bader charges", "method": {"name": "r²SCAN, with Bader's analysis of the density", "program": "our DFT code", "known_error": "In our tests on over 100 crystals, our DFT code's and VASP's mean charges of an element differed by 0.01 e in the median, and by about 0.3 e at most, in perchlorates, where our DFT code's match a calculation with all the electrons."}, "notes": ["A Bader charge is not an oxidation state: in a salt it's usually smaller, and in an alloy it also counts how the atoms share the space.", "Our own script averages the atoms' charges, and gives any maximum of the density on a bond between two like atoms of a non-metal or metalloid to those atoms.", "Electrons between the atoms, as in an electride, count as an atom's unless the density has a maximum there."], "values": {"mean_charges_e": {"Ti": 1.71, "C": -1.93, "S": -1.26}, "mean_basin_volumes_Å3": {"Ti": 8.4, "C": 13.1, "S": 18.7}}, "structure": {"cell": {"a": 3.165, "c": 16.159}, "sites": [["Ti", "2a", 0, 0, 0], ["Ti", "4f", "1/3", "2/3", 0.1433], ["C", "4f", "1/3", "2/3", 0.5781], ["S", "2b", 0, 0, 0.25]], "relaxed_in": "r²SCAN", "starting_structure": "a calculated one from the Open Quantum Materials Database"}, "ground_state": {"method": "r²SCAN", "program": "our DFT code", "energy_above_hull_meV_per_atom": 0, "magnetic_order": "none"}, "run_times": {"this_property": ["Our DFT code, r²SCAN single point with Bader charges (12 atoms, 768 k-points): 17 s on 4 vCPUs (AMD EPYC)."]}}